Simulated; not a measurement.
{"formula": "K2PbSnTe4", "space_group": "I-42m", "property": "spin–orbit splittings at the band edges", "method": {"name": "r²SCAN with spin–orbit coupling", "program": "dft", "known_error": "In our tests on 11 semiconductors with no atom heavier than tellurium, r²SCAN's split-off energies were typically 5% under the measured ones (in Carrier and Wei, arXiv:cond-mat/0403409), while its gaps are usually too narrow, and its spin splittings have had only one test against measurement (Sakano et al., arXiv:1205.3005)."}, "notes": ["The bands, and so the gap, were made self-consistent with spin–orbit coupling, with no atom moved.", "Coordinates of k are in the reciprocal axes of the conventional cell.", "The remaining notes are on the crystal's structure and ground state.", "Without spin–orbit coupling, the gap in r²SCAN+rVV10 of a compound of Pb, Bi or Po can be far wider than the real one, as it is in PbTe and Bi₂Te₃.", "With spin–orbit coupling a gap in r²SCAN+rVV10 is usually too narrow, so it needn't be nearer the real one than the gap without."], "caution": "Some of these results are doubtful; see the notes after them.", "values": {"r²SCAN_gap_without_the_coupling_eV": 0.61, "r²SCAN_gap_with_the_coupling_eV": 0.44, "valence_top_at": "near k = (0.02, 0, 0.19)", "conduction_bottom_at": "near k = (0.05, 0.04, 0.74)", "valence_spin_splitting_meV": 2, "conduction_spin_splitting_meV": 71}, "structure": {"cell": {"a": 8.52, "c": 7.802}, "sites": [["K", "4c", 0, 0.5, 0], ["Pb", "2a", 0, 0, 0], ["Sn", "2b", 0, 0, 0.5], ["Te", "8i", 0.1859, 0.1859, 0.2873]], "relaxed_in": "r²SCAN+rVV10", "starting_structure": "a calculated one from the Alexandria database"}, "ground_state": {"method": "r²SCAN+rVV10", "program": "dft", "energy_above_hull_meV_per_atom": 12, "magnetic_order": "none"}, "notes_on_the_results": {"notes": ["In so narrow a gap the coupling may have inverted the bands, which this calculation doesn't check.", "Without the coupling, neither edge is a threefold level that lies clear of the other bands, so no split-off energy is given.", "Spins at the valence edge: the band's two branches lie 1.7 meV apart. The edge lies 0.152 Å⁻¹ from Γ, where time reversal makes them meet, and 215 meV higher than the band there. That is more than the splitting, so the edge has been moved by something else, and no linear coefficient describes it. Close to Γ the band's branches part by 2αk, with α of 0.28 eV Å across [0 0 1] and next to nothing along it, which doesn't count as the edge's.", "Spins at the conduction edge: the band's two branches lie 71 meV apart. The edge is a valley away from the k-points at which time reversal makes them meet, so it has no linear coefficient. Of such points the band comes nearest to the edge at the zone-boundary point k = (0.5, 0, 0.5), 328 meV higher, near which its branches part by 2αk, with α of 0.53 eV Å along [1 0 −3], 0.09 roughly along [2 0 1], and next to nothing at right angles to both."]}, "run_times": {"this_property": ["r²SCAN single point, 2 runs (8 atoms): 12 s (32 k-points) and 31 s (144 k-points) on 4 vCPUs (Intel Xeon).", "r²SCAN single point with band energies, 2 runs (8 atoms, 5×5×5 k-mesh): 17 s (bands at 11 k-points) and 32 s (bands at 59 k-points) on 4 vCPUs (Intel Xeon).", "r²SCAN+SOC single point with band energies (8 atoms, 4×4×4 k-mesh, with a search for the band edges over many further k-points): 78 s on 16 vCPUs (Intel Xeon).", "Together these used 27 vCPU-minutes."]}}